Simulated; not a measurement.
{"formula": "ZnNiFeO(PO4)2", "space_group": "Pnma", "property": "refractive index and optical absorption", "method": {"name": "r²SCAN+U by independent particles, moved to HSE06's gap, without excitons, local fields, phonons or spin–orbit coupling", "program": "dft", "known_error": "We have no test on magnets, and in our tests on 54 other crystals with direct gaps over 1.2 eV, it missed the refractive index measured below the gap by 3% on average."}, "notes": ["HSE06 can hold up moments and open a false gap in a compound that is really a metal, as many with one d electron or a mixed valence are.", "The onsets share the error of HSE06's gap. In our tests on 44 magnetic insulators of 3d metals, HSE06 missed the measured gap, mostly an edge of absorption, by 0.7 eV on average, and was usually too wide.", "The remaining notes are on the crystal's structure and ground state.", "In our tests on oxides, the gap in r²SCAN with a U missed measured ones by 0.5 eV on average, and was about as often too wide as too narrow.", "r²SCAN+U can choose the wrong magnetic order, or give one to a crystal that really has none."], "caution": "Some of these results are doubtful; see the notes after them.", "values": {"refractive_index_at_long_wavelengths": 2.67, "electronic_permittivity": 7.14, "refractive_index_at_589_nm": 1.49, "refractive_index_at_589_nm_by_polarisation": {"along a": 1.72, "along b": 1.35, "along c": 1.48}, "birefringence_at_long_wavelengths": 0.658, "birefringence_at_589_nm": 0.374, "abbe_number": null, "onset_of_direct_absorption_at_1_per_μm_eV": 1.06, "onset_above_band_gap_eV": 0.0, "onset_of_direct_absorption_at_10_per_μm_eV": 1.07, "direct_absorption_at_589_nm_per_μm": 8.7, "efficiency_of_an_ideal_solar_cell_0.5_μm_thick_by_direct_absorption_percent": 32.0}, "structure": {"cell": {"a": 13.978, "b": 6.153, "c": 7.258}, "sites": [["Zn", "4c", 0.2147, 0.25, 0.0707], ["Ni", "4a", 0, 0, 0], ["Fe", "4c", 0.118, 0.25, 0.6434], ["P", "4c", 0.3062, 0.25, 0.6226], ["P", "4c", 0.4273, 0.25, 0.1431], ["O", "4c", 0.0024, 0.25, 0.5045], ["O", "4c", 0.0516, 0.25, 0.8687], ["O", "4c", 0.2309, 0.25, 0.4676], ["O", "4c", 0.2462, 0.25, 0.8024], ["O", "4c", 0.475, 0.25, 0.3343], ["O", "8d", 0.1351, 0.536, 0.1135], ["O", "8d", 0.1428, 0.5596, 0.6296]], "relaxed_in": "r²SCAN+U (U = 2.4 eV on Ni and 2.5 eV on Fe)", "starting_structure": "a calculated one from the Materials Project"}, "ground_state": {"method": "r²SCAN+U", "program": "dft", "energy_above_hull_meV_per_atom": 91, "magnetic_order": "antiferromagnetic"}, "notes_on_the_results": {"notes": ["Every transition is moved up by 0.61 eV, which makes the least direct gap 1.06 eV, as in HSE06. That is also its band gap.", "The transition across r²SCAN+U's least direct gap is weak: its Kane energy 2|p|²/m is 0.33 eV, as a mean over polarisations (0.02 along a, 0.98 along b and 0.00 along c). No transition at that point up to 3.0 eV higher has a mean Kane energy of 1 eV. But absorption is strong just above that gap, so the transition across the least direct gap doesn't describe the edge.", "Some polarisation reaches 1 per μm at 1.06 eV, and at 1.15 eV all of them do, a spread of 0.09 eV. By axis, it is first reached at 1.10 eV along a, 1.06 eV along b and 1.15 eV along c.", "Up to 8 eV, the mean ε₂, smoothed by 0.1 eV, has peaks of 16 at 1.2 eV, 1.7 at 2.8 eV, 1.7 at 4.5 eV and 2.0 at 7.1 eV.", "Light of 589 nm lies above the direct gap, so the index there is the real part of a complex one, which we haven't tested and which can change fast with the wavelength. The mean index rises by 0.4430 from 656 to 486 nm, for an Abbe number of 1.1, which doesn't count, since the crystal absorbs at or near those wavelengths.", "Sunlight (AM1.5G) offers 45.2 mA/cm² above the band gap of 1.06 eV, of which a film 500 nm thick on a mirror, with no reflection at its front, absorbs 45.2. With only the radiative loss of a perfect absorber with that gap, a film's efficiency would be 32.0%. That is as uncertain as the absorption near the edge.", "The shift exceeds the gap that it corrects, so the strength of the absorption near the edge is uncertain. Where that absorption is strong, the index is uncertain too, even at long wavelengths. In a magnet one shift for all transitions is crude, and those within an ion's own shell, which colour many such crystals, are missing."]}, "run_times": {"this_property": ["HSE06 single point with band energies (112 atoms, 4 k-points, bands at 1 k-point, spin-polarised): 6.8 min on 32 vCPUs (Intel Xeon).", "r²SCAN+U single point with independent-particle optics (112 atoms, 32 k-points, 808 bands, k·p interpolation between the k-points, spin-polarised): 22 min on 16 vCPUs (Intel Xeon).", "r²SCAN+U single point with independent-particle optics (112 atoms, 32 k-points, 1 k-point for the optics, 204 empty bands, spin-polarised): 55 min on 16 vCPUs (Intel Xeon).", "Together these used 24 vCPU-hours."]}}